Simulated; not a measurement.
{"formula": "Cs2PdSe2", "space_group": "Immm", "property": "spin–orbit splittings at the band edges", "method": {"name": "r²SCAN with spin–orbit coupling", "program": "dft", "known_error": "In our tests on 11 semiconductors with no atom heavier than tellurium, r²SCAN's split-off energies were typically 5% under the measured ones (in Carrier and Wei, arXiv:cond-mat/0403409), while its gaps are usually too narrow, and its spin splittings have had only one test against measurement (Sakano et al., arXiv:1205.3005)."}, "notes": ["The bands, and so the gap, were made self-consistent with spin–orbit coupling, with no atom moved.", "The crystal has an inversion, which with time reversal keeps every level twofold, so no band's spins are split.", "Coordinates of k are in the reciprocal axes of the conventional cell."], "caution": "The crystal's structure or ground state is in some doubt; see the notes after the results.", "values": {"r²SCAN_gap_without_the_coupling_eV": 1.09, "r²SCAN_gap_with_the_coupling_eV": 1.09, "valence_top_at": "Γ", "conduction_bottom_at": "near k = (0.29, 0.53, 0)", "valence_spin_splitting_meV": 0, "valence_spin_splitting_coefficient_α_eV_Å": 0, "conduction_spin_splitting_meV": 0, "conduction_spin_splitting_coefficient_α_eV_Å": 0}, "structure": {"cell": {"a": 3.837, "b": 7.784, "c": 10.612}, "sites": [["Cs", "4i", 0, 0, 0.3064], ["Pd", "2b", 0, 0.5, 0.5], ["Se", "4g", 0, 0.2071, 0]], "relaxed_in": "r²SCAN+rVV10", "starting_structure": "a calculated one from the Open Quantum Materials Database"}, "ground_state": {"method": "r²SCAN+rVV10", "program": "dft", "energy_above_hull_meV_per_atom": 0, "magnetic_order": "none"}, "notes_on_the_results": {"notes": ["Without the coupling, neither edge is a threefold level that lies clear of the other bands, so no split-off energy is given.", "The remaining notes are on the crystal's structure and ground state.", "Learned potentials relaxed some other structures of this formula and put them higher, and DFT didn't calculate them, so one may still be lower.", "At its size, the gap in r²SCAN+rVV10 is typically 20 to 40% too narrow, by our tests, and can be under half the real one."]}, "run_times": {"this_property": ["r²SCAN single point, 2 runs (5 atoms): 7 s (72 k-points) and 13 s (288 k-points) on 4 vCPUs (Intel Xeon).", "r²SCAN single point with band energies, 3 runs (5 atoms, 72 k-points): from 9 s (bands at 20 k-points) to 15 s (bands at 78 k-points) on 4 vCPUs (Intel Xeon), summing to 33 s.", "r²SCAN+SOC single point with band energies (5 atoms, 72 k-points, with a search for the band edges over many further k-points): 11 s on 16 vCPUs (Intel Xeon).", "Together these used 6.5 vCPU-minutes."]}}